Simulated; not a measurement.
{"formula": "NaBr", "space_group": "Fm-3m", "property": "relaxed structure and ground state", "method": {"name": "r²SCAN+D3", "program": "dft", "in_general": "The crystal is relaxed with density functional theory in a plane-wave PAW code, using r²SCAN+D3, with spin. That is r²SCAN, a meta-GGA functional, with the D3(BJ) correction for dispersion forces. DFT starts from a learned potential's guess (PET-MAD or PET-OMat) where that lies near the starting structure, and from the starting structure too where the guess goes far. A few collinear magnetic orders are tried wherever a moment survives, and the relaxation keeps the starting symmetry unless such an order lowers it. All this is at 0 K, for perfectly ordered crystals, without zero-point energy, spin–orbit coupling or a Hubbard U. D3 adds an attraction between pairs of atoms, whose strength goes by their elements and their numbers of neighbours. It is used with Becke–Johnson damping and without its three-body term. D4 has one, but its pair terms differ too, since they depend on charges and have other fitted numbers. In the binding between layers, chains or molecules, that difference outweighed the triples in about half of 38 crystals that we compared. For some elements the pairs' strength can change abruptly with the number of neighbours, which put steps of up to 75 meV per atom in the energies of their measured crystals as we scaled the cells. Such steps turned up with Cr, Mn, Fe, Co, Ni, Ge, Mo, Tc, Ru, Pd, In, Sn, W, Re, Tl and Pb, though seldom with some of them."}, "structure": {"cell": {"a": 5.887}, "sites": [["Na", "4a", 0, 0, 0], ["Br", "4b", 0.5, 0.5, 0.5]], "relaxed_in": "r²SCAN+D3", "starting_structure": "a measured one from the Crystallography Open Database", "before_relaxation": {"space_group": "Fm-3m", "cell": {"a": 5.974}, "sites": [["Na", "4a", 0, 0, 0], ["Br", "4b", 0.5, 0.5, 0.5]]}}, "values": {"volume_Å3_per_atom": 25.5, "density_g_per_cm3": 3.35, "formation_energy_eV_per_atom": -1.829, "band_gap_eV": 5.09, "least_direct_gap_eV": 5.09, "magnetic_order": "none"}, "measured": ["Measured at 305 K: a = 5.974 Å (Deshpande, Acta Crystallographica, 1961; COD 9007464). The relaxed volume is 4.3% smaller."], "notes_on_the_results": {"notes": ["Relaxed NaBr: space group Fm-3m, 2 atoms in the primitive cell, 25.50 Å³ per atom, 3.35 g/cm³", "Neighbours: Na has 6 Br at 2.94 Å [NaBr₆ octahedron]. Br has 6 Na at 2.94 Å.", "Formation energy: −1.829 eV per atom, from bcc Na (space group Im-3m) and solid Br₂ (space group Cmce).", "Magnetism: no moments survive from a start with parallel spins.", "Band gap (r²SCAN+D3): 5.09 eV, direct, at Γ."]}, "run_times": {"this_calculation": ["r²SCAN+D3 single point, 2 runs (2 atoms): 1 s (9×9×9 k-mesh) and 2 s (6×6×6 k-mesh, spin-polarised) on 4 vCPUs (Intel Xeon).", "r²SCAN+D3 relaxation (2 atoms, 6×6×6 k-mesh, 4 steps): 2 s on 4 vCPUs (Intel Xeon).", "r²SCAN+D3 single point with band energies, 2 runs (2 atoms, 6×6×6 k-mesh): 1 s (bands at 45 k-points) and 1 s (bands at 2 k-points) on 4 vCPUs (Intel Xeon).", "s-dftd3, D3 dispersion energies at several volumes (2 atoms): 1 s on 4 vCPUs (AMD EPYC).", "Together these used 32 vCPU-seconds."]}}